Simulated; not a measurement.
{"formula": "NiS2O6", "space_group": "R3", "property": "relaxed structure and formation energy", "method": {"name": "r²SCAN+U+rVV10 (U = 2.4 eV on Ni)", "program": "dft", "known_error": "On oxides and halides with a U in our tests, it missed measured formation enthalpies by 0.03 eV per atom and volumes by 2% on average. Its competing phases and elements may have used one too. Put on one zero, their energies agreed within 0.13 meV per atom in nine of ten, but about one magnetic run in fifty ended in another state."}, "notes": ["A learned potential took the relaxation's first steps, and DFT finished it. No distortion of lower symmetry was looked for, except any that an order of spins or orbitals brings, so the crystal may be unstable against one.", "The hull is built from a list of measured and predicted phases of these elements, in the same method. Most of those were relaxed by a learned potential and then loosely by DFT, which in a few left the potential's cell as it was.", "The energies of the metals with a U, and of O₂, F₂ and Cl₂, each have a shift that is fitted to measured formation enthalpies.", "A label such as S1 counts that element's sites, in the structure's order.", "The formation energy is relative to Ni's fitted energy, orthorhombic S₈ and O₂'s fitted energy.", "Our list of phases has no other structure of this formula, so none was compared.", "Its gap is called direct or indirect in the zone of the magnetic cell, which is twice as large as the crystal's primitive cell and folds its bands.", "In our tests on oxides of divalent Mn or Ni, the gap in r²SCAN with a U was mostly too narrow, by up to 1.8 eV.", "r²SCAN+U+rVV10 can choose the wrong magnetic order, or give one to a crystal that really has none."], "values": {"formation_energy_eV_per_atom": -1.254, "energy_above_hull_meV_per_atom": 133, "band_gap_eV": 3.69, "gap_is_direct": false, "least_direct_gap_eV": 3.72, "density_g_per_cm3": 3.23, "volume_Å3_per_atom": 12.5, "magnetic_order": "antiferromagnetic", "kind_of_order_is_decided_in_this_method": true, "net_moment_μB_per_formula_unit": 0.0, "dimensions_of_bonding": 2, "is_polar": true, "nearest_neighbours_Å": {"S–O": 1.46, "Ni–O": 2.11}, "neighbours": {"Ni": "6 O at 2.11 Å [NiO₆ octahedron, angles 83 to 108°]", "S1": "3 O at 1.46 Å and 1 S at 2.08 Å", "S2": "3 O at 1.46 Å and 1 S at 2.08 Å", "O1": "1 S at 1.46 Å and 1 Ni at 2.11 Å (S–O–Ni 113°)", "O2": "1 S at 1.46 Å and 1 Ni at 2.11 Å (S–O–Ni 113°)"}, "lowest_mixture_of_other_formulas": [{"formula": "NiS2O7", "space_group": "P2_1", "share_of_atoms": 0.741, "formation_energy_eV_per_atom": -1.421, "structure_is_from": "our own calculations"}, {"formula": "NiSO4", "space_group": "Cmcm", "share_of_atoms": 0.222, "formation_energy_eV_per_atom": -1.507, "structure_is_from": "the Materials Project"}, {"formula": "S", "share_of_atoms": 0.037}], "energy_above_that_mixture_meV_per_atom": 133}, "structure": {"cell": {"a": 4.888, "c": 16.311}, "sites": [["Ni", "3a", 0, 0, 0], ["S", "3a", 0, 0, 0.27], ["S", "3a", 0, 0, 0.3977], ["O", "9b", 0.0621, 0.705, 0.9171], ["O", "9b", 0.0633, 0.3564, 0.0839]], "relaxed_in": "r²SCAN+U+rVV10 (U = 2.4 eV on Ni)", "before_relaxation": {"source": "a calculated one from the Alexandria database", "space_group": "R3", "cell": {"a": 5.029, "c": 17.525}, "sites": [["Ni", "3a", 0, 0, 0], ["S", "3a", 0, 0, 0.2735], ["S", "3a", 0, 0, 0.394], ["O", "9b", 0.0788, 0.7208, 0.9213], ["O", "9b", 0.0802, 0.3573, 0.0795]]}}, "notes_on_the_results": {"notes": ["Through its 6 O, Ni shares corners with 6 S. Through its 3 O, each S shares corners with 3 Ni.", "The strongest bonds, judged by their lengths, form layers, and the shortest contact between those is O–O at 3.08 Å.", "Occupations of the d shells' natural orbitals, out of 1 for each spin, with U = 2.4 eV on Ni: Ni, majority 1.00 × 4, 0.99 and minority 1.00 × 3, 0.11 × 2."]}, "run_times": {"relaxation_and_ground_state": ["The learned potential PET-OMat, first guess at the structure, which DFT may not use (9 atoms): 9 s on 4 vCPUs (AMD EPYC).", "r²SCAN+U+rVV10 single point, 6 runs: from 8 s (9 atoms, 98 k-points, light settings) to 12 s (18 atoms, 49 k-points, spin-polarised, light settings) on 4 vCPUs (AMD EPYC), summing to 60 s.", "r²SCAN+U+rVV10 single point, 8 runs (spin-polarised, light settings): from 8 s (9 atoms, 245 k-points) to 21 s (18 atoms, 128 k-points) on 16 vCPUs (AMD EPYC), summing to 94 s.", "r²SCAN+U+rVV10 relaxation, 7 runs (spin-polarised): from 7 s (9 atoms, 98 k-points, 2 steps) to 48 s (18 atoms, 256 k-points, 2 steps) on 16 vCPUs (AMD EPYC), summing to 2.4 min.", "r²SCAN+U+rVV10 single point with band energies, 3 runs (18 atoms, 256 k-points, spin-polarised): from 48 s (bands at 30 k-points) to 59 s (bands at 187 k-points) on 16 vCPUs (AMD EPYC), summing to 2.6 min.", "Together these used 1.8 vCPU-hours."]}}